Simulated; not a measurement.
{"formula": "Rh5Zn4Sn", "space_group": "P4/mmm", "property": "Mössbauer parameters", "of": {"nucleus": "119Sn"}, "method": {"name": "r²SCAN", "program": "dft", "known_error": "In our tests its isomer shifts missed 27 measured ones by 0.12 mm/s on average, and its splittings were typically a quarter off, and too large for tin(II)."}, "notes": ["The parameters are for atoms at rest. Velocities are for the γ ray of 23.87 keV. The splitting has the sign of eQVzz, for the excited level's tabulated quadrupole moment Q of −132 mb (Stone, IAEA, INDC(NDS)-0833, 2021).", "The isomer shift is against CaSnO₃ or SnO₂, from the density at the nucleus by a straight line that is fitted to the measured shifts of 27 sites. How well it ranks similar crystals hasn't been tested.", "Spin–orbit coupling is left out, which can move the gradients at and beside Sn. In our tests it moved some heavy elements' by next to nothing, and Bi's in Bi₂Se₃ by over half."], "structure": {"cell": {"a": 3.059, "c": 14.926}, "sites": [["Rh", "1a", 0, 0, 0], ["Rh", "2g", 0, 0, 0.1945], ["Rh", "2g", 0, 0, 0.3937], ["Zn", "2h", 0.5, 0.5, 0.0966], ["Zn", "2h", 0.5, 0.5, 0.2877], ["Sn", "1d", 0.5, 0.5, 0.5]], "relaxed_in": "r²SCAN", "starting_structure": "a calculated one from the Alexandria database"}, "values": {"sites": {"Sn": {"isomer_shift_mm_per_s": 1.16, "quadrupole_splitting_mm_per_s": 0.26, "Vzz_1e21_V_per_m2": -3.11, "asymmetry": 0, "Vzz_axis": "along c"}}}, "ground_state": {"method": "r²SCAN", "program": "dft", "energy_above_hull_meV_per_atom": 57, "magnetic_order": "none"}, "notes_on_the_results": {"notes": ["By Löwdin's projections, Sn's valence shell holds 1.21 s and 2.74 p electrons, of which the p orbital along the axis of Vzz holds 1.00 electrons, and the two across it 0.87 each on average. These counts move charge from anions to cations, so they compare only between sites with like neighbours, and to about 0.03 electron. In our tests an imbalance of under 0.2 electron followed the gradient poorly. In a few test crystals an s electron was worth about +3.6 mm/s of shift, and a p electron −0.4."]}, "run_times": {"this_property": ["r²SCAN single point with electric field gradients (10 atoms, 2,888 k-points): 19 s on 16 vCPUs (AMD EPYC).", "r²SCAN single point with electric field gradients (10 atoms, 1,350 k-points): 36 s on 4 vCPUs (AMD EPYC).", "r²SCAN single point (10 atoms, 676 k-points): 24 s on 4 vCPUs (AMD EPYC).", "Together these used 9.1 vCPU-minutes."]}}